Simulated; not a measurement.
{"formula": "SrCo2P2", "space_group": "I4/mmm", "property": "surface energy and work function", "of": {"face": "(1 0 1)", "termination": "half a plane of Sr, with Co at 0.90 Å beneath it as cut"}, "method": {"name": "r²SCAN on a slab", "program": "dft", "known_error": "In our r²SCAN tests on four faces of Fe and Ni, work functions were 0.25 to 1.0 eV too low, and Fe's mean surface energy matched measurement; other magnets' are untested."}, "notes": ["Those differ slightly, which adds to the error of any difference between the runs, and can by itself fail a check.", "The surface stress is rough: in our test on one face of a metal, it went from 0.8 to 1.9 N/m with the mesh and the thickness.", "The moments are sizes, for each element's outermost atoms, however deep those lie. Each is within a sphere whose radius is about 0.4 of its atom's shortest bond, so a change in that bond at the face changes the value by that alone.", "The cut leaves half of one plane on each side, and a face that ends in a whole plane can have very different values.", "The cut breaks 17.5 Sr–P (3.21 Å), 8.7 Co–Co (2.68 Å) and 8.7 Co–P (2.19 Å) bonds per nm², for the two new faces together.", "The slab is bare and stoichiometric. A learned potential (PET-OMat) chose its cut and starting positions, from which r²SCAN relaxed it. A reconstruction may have been missed, and no other thickness was tried.", "The remaining notes are on the crystal's structure and ground state.", "r²SCAN can give a metal moments that are too large, or that the real one lacks, and can choose the wrong order."], "caution": "Some of these results are doubtful; see the notes after them.", "structure": {"cell": {"a": 3.792, "c": 11.457}, "sites": [["Sr", "2a", 0, 0, 0], ["Co", "4d", 0, 0.5, 0.25], ["P", "4e", 0, 0, 0.3462]], "relaxed_in": "r²SCAN", "starting_structure": "a measured one from the Crystallography Open Database", "slab": {"atoms": 30, "thickness_A": 10.8, "surface_cell": {"a": 6.33, "b": 7.58, "gamma": 72.6}}}, "values": {"surface_energy_J_per_m2": 1.31, "work_function_eV": 2.6, "tensile_surface_stress_averaged_over_directions_N_per_m": 0.2, "outer_atoms_move_out_from_slab_middle_A": {"Sr": -0.22}, "moment_within_spheres_of_topmost_atoms_μB": {"Co": 1.14}, "their_moment_within_spheres_in_the_crystal_μB": {"Co": 0.57}}, "ground_state": {"method": "r²SCAN", "program": "dft", "energy_above_hull_meV_per_atom": 0, "magnetic_order": "ferromagnetic", "kind_of_order_is_decided_in_this_method": false}, "notes_on_the_results": {"notes": ["The slab was started in the crystal's magnetic order, and no other was tried, but the spins of some Co atoms near a face turned over.", "Another cut of this face gives 1.25 J/m².", "The remaining notes are on the crystal's structure and ground state.", "The magnetic order is undecided, since the lowest states are too close to rank with confidence."]}, "run_times": {"this_property": ["The learned potential PET-OMat, first guess at the structure, which DFT may not use (5 atoms): 8 s on 4 vCPUs (AMD EPYC).", "The learned potential PET-OMat, screening and relaxations of candidate slabs, 3 runs (at most 96 atoms): from 23 s (1 face) to 70 s (12 faces) on 16 vCPUs (Intel Xeon), summing to 2.0 min.", "r²SCAN relaxation in a fixed cell, 3 runs (spin-polarised, cell with vacuum): from 21 s (20 atoms, 49 k-points, 4 steps) to 65 s (20 atoms, 50 k-points, 6 steps) on 16 vCPUs (AMD EPYC), summing to 2.0 min.", "r²SCAN single point (20 atoms, 121 k-points, spin-polarised, cell with vacuum): 67 s on 16 vCPUs (AMD EPYC).", "r²SCAN single point, 7 runs (spin-polarised): from 35 s (5 atoms, 2,565 k-points) to 2.2 min (30 atoms, 72 k-points, cell with vacuum) on 16 vCPUs (AMD EPYC), summing to 7.6 min.", "r²SCAN relaxation in a fixed cell, with its SCF unconverged (30 atoms, 30 k-points, spin-polarised, cell with vacuum, 1 step): 20 min on 16 vCPUs (AMD EPYC).", "r²SCAN relaxation in a fixed cell (30 atoms, 30 k-points, spin-polarised, cell with vacuum, 6 steps): 34 min on 32 vCPUs (AMD EPYC).", "Together these used 27 vCPU-hours.", "These runs were for 4 cuts of its faces together."]}}